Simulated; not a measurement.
{"formula": "C11H12O6", "space_group": "P-1", "property": "electric field gradients and quadrupole couplings", "method": {"name": "r²SCAN+rVV10", "program": "dft", "known_error": "In our tests on 74 crystals, 83 quadrupole couplings of various elements lay typically 10% from the measured ones, and within 25% four times in five, though small ones can be far off."}, "notes": ["The gradients are for atoms at rest. Vzz is the tensor's principal value of largest size. A coupling is the size of eQVzz/h, for the isotope's tabulated quadrupole moment Q (Stone, IAEA, INDC(NDS)-0833, 2021). A site's number counts its element's sites in the structure's order.", "Our tests had no ²H. Where water or a CH₃, NH₃ or NH₄ group turns, a measured coupling is an average, and can be far smaller.", "The remaining notes are on the crystal's structure and ground state.", "In a crystal of molecules, the gap in r²SCAN+rVV10 was typically 35 to 45% narrower than by G₀W₀ in our tests."], "caution": "Some of these results are doubtful; see the notes after them.", "values": {"sites": {"C1": {"Vzz_1e21_V_per_m2": 1.05, "asymmetry": 0.58}, "C2": {"Vzz_1e21_V_per_m2": -3.36, "asymmetry": 0.17}, "C3": {"Vzz_1e21_V_per_m2": 3.36, "asymmetry": 0.89}, "C4": {"Vzz_1e21_V_per_m2": -0.57, "asymmetry": 0.79}, "C5": {"Vzz_1e21_V_per_m2": 4.68, "asymmetry": 0.05}, "C6": {"Vzz_1e21_V_per_m2": -3.91, "asymmetry": 0.14}, "C7": {"Vzz_1e21_V_per_m2": 2.9, "asymmetry": 0.47}, "C8": {"Vzz_1e21_V_per_m2": 4.89, "asymmetry": 0.09}, "C9": {"Vzz_1e21_V_per_m2": 1.52, "asymmetry": 0.29}, "C10": {"Vzz_1e21_V_per_m2": -1.11, "asymmetry": 0.85}, "C11": {"Vzz_1e21_V_per_m2": 4.28, "asymmetry": 0.79}, "H1": {"Vzz_1e21_V_per_m2": 2.64, "asymmetry": 0.09, "isotope": "2H", "quadrupole_coupling_size_MHz": 0.183, "highest_NQR_line_MHz": 0.141}, "H2": {"Vzz_1e21_V_per_m2": 2.47, "asymmetry": 0.15, "isotope": "2H", "quadrupole_coupling_size_MHz": 0.171, "highest_NQR_line_MHz": 0.134}, "H3": {"Vzz_1e21_V_per_m2": 2.96, "asymmetry": 0.13, "isotope": "2H", "quadrupole_coupling_size_MHz": 0.204, "highest_NQR_line_MHz": 0.16}, "H4": {"Vzz_1e21_V_per_m2": 2.66, "asymmetry": 0.09, "isotope": "2H", "quadrupole_coupling_size_MHz": 0.184, "highest_NQR_line_MHz": 0.142}, "H5": {"Vzz_1e21_V_per_m2": 2.79, "asymmetry": 0.11, "isotope": "2H", "quadrupole_coupling_size_MHz": 0.193, "highest_NQR_line_MHz": 0.15}, "H6": {"Vzz_1e21_V_per_m2": 2.7, "asymmetry": 0.08, "isotope": "2H", "quadrupole_coupling_size_MHz": 0.187, "highest_NQR_line_MHz": 0.144}, "H7": {"Vzz_1e21_V_per_m2": 2.66, "asymmetry": 0.08, "isotope": "2H", "quadrupole_coupling_size_MHz": 0.184, "highest_NQR_line_MHz": 0.142}, "H8": {"Vzz_1e21_V_per_m2": 2.2, "asymmetry": 0.17, "isotope": "2H", "quadrupole_coupling_size_MHz": 0.152, "highest_NQR_line_MHz": 0.121}, "H9": {"Vzz_1e21_V_per_m2": 2.64, "asymmetry": 0.05, "isotope": "2H", "quadrupole_coupling_size_MHz": 0.183, "highest_NQR_line_MHz": 0.139}, "H10": {"Vzz_1e21_V_per_m2": 2.77, "asymmetry": 0.09, "isotope": "2H", "quadrupole_coupling_size_MHz": 0.191, "highest_NQR_line_MHz": 0.148}, "H11": {"Vzz_1e21_V_per_m2": 2.72, "asymmetry": 0.05, "isotope": "2H", "quadrupole_coupling_size_MHz": 0.188, "highest_NQR_line_MHz": 0.144}, "H12": {"Vzz_1e21_V_per_m2": 2.88, "asymmetry": 0.1, "isotope": "2H", "quadrupole_coupling_size_MHz": 0.199, "highest_NQR_line_MHz": 0.154}, "O1": {"Vzz_1e21_V_per_m2": 12.9, "asymmetry": 0.19, "Vzz_axis": "at 46° to the line to its nearest atom, an H", "isotope": "17O", "quadrupole_coupling_size_MHz": 7.96, "highest_NQR_line_MHz": 2.37}, "O2": {"Vzz_1e21_V_per_m2": -12.8, "asymmetry": 0.53, "Vzz_axis": "at 86° to its shortest bond (to C)", "isotope": "17O", "quadrupole_coupling_size_MHz": 7.95, "highest_NQR_line_MHz": 2.27}, "O3": {"Vzz_1e21_V_per_m2": 17.3, "asymmetry": 0.54, "Vzz_axis": "at 31° to its shortest bond (to C)", "isotope": "17O", "quadrupole_coupling_size_MHz": 10.7, "highest_NQR_line_MHz": 3.06}, "O4": {"Vzz_1e21_V_per_m2": 17.0, "asymmetry": 0.64, "Vzz_axis": "at 31° to its shortest bond (to C)", "isotope": "17O", "quadrupole_coupling_size_MHz": 10.5, "highest_NQR_line_MHz": 2.96}, "O5": {"Vzz_1e21_V_per_m2": -13.2, "asymmetry": 0.39, "Vzz_axis": "at 87° to its shortest bond (to C)", "isotope": "17O", "quadrupole_coupling_size_MHz": 8.19, "highest_NQR_line_MHz": 2.39}, "O6": {"Vzz_1e21_V_per_m2": 12.0, "asymmetry": 0.19, "Vzz_axis": "at 49° to the line to its nearest atom, an H", "isotope": "17O", "quadrupole_coupling_size_MHz": 7.45, "highest_NQR_line_MHz": 2.22}}}, "structure": {"cell": {"a": 7.054, "b": 7.66, "c": 10.147, "alpha": 104.91, "beta": 107.08, "gamma": 87.29}, "sites": [["C", "2i", -0.0127, 0.2025, 0.4212], ["C", "2i", 0.0568, 0.7022, 0.4547], ["C", "2i", 0.0494, 0.4101, 0.8162], ["C", "2i", 0.0909, 0.3307, 0.68], ["C", "2i", 0.0913, 0.028, 0.1763], ["C", "2i", 0.1778, 0.1431, 0.4279], ["C", "2i", 0.2855, 0.273, 0.6813], ["C", "2i", 0.3848, 0.6776, 0.5975], ["C", "2i", 0.3273, 0.1815, 0.5578], ["C", "2i", 0.4588, 0.3136, 0.8141], ["C", "2i", 0.4715, 0.1811, 0.9015], ["H", "2i", -0.0394, 0.9492, 0.1662], ["H", "2i", 0.1216, 0.4526, 0.0867], ["H", "2i", 0.1283, 0.83, 0.6787], ["H", "2i", 0.0484, 0.1604, 0.1574], ["H", "2i", 0.167, -0.0442, 0.1001], ["H", "2i", 0.3348, 0.6156, 0.6676], ["H", "2i", 0.412, 0.8223, 0.6445], ["H", "2i", 0.4033, 0.8728, 0.9223], ["H", "2i", 0.4041, 0.6977, 0.2172], ["H", "2i", 0.5202, 0.6155, 0.5807], ["H", "2i", 0.4599, 0.45, 0.881], ["H", "2i", 0.4773, 0.1415, 0.5609], ["O", "2i", 0.1092, 0.4905, 0.1863], ["O", "2i", 0.157, 0.3835, 0.93], ["O", "2i", 0.2409, 0.6437, 0.4597], ["O", "2i", 0.2324, 0.0489, 0.3136], ["O", "2i", 0.3853, 0.0322, 0.8518], ["O", "2i", 0.4089, 0.7686, 0.968]], "relaxed_in": "r²SCAN+rVV10", "starting_structure": "a measured one from the Crystallography Open Database"}, "ground_state": {"method": "r²SCAN+rVV10", "program": "dft", "energy_above_hull_meV_per_atom": 210, "magnetic_order": "none"}, "notes_on_the_results": {"notes": ["By Löwdin's projections, O3's p orbital along the axis of Vzz holds 1.25 electrons, and the two across it 1.72 each on average; O4's p orbital along the axis of Vzz holds 1.25 electrons, and the two across it 1.72 each on average; O5's p orbital along the axis of Vzz holds 1.81 electrons, and the two across it 1.50 each on average. These counts move charge from anions to cations, so they compare only between sites with like neighbours, and to about 0.03 electron. In our tests such counts followed large changes of a gradient, but not always those of about 10%.", "Where the asymmetry is near 1, Vzz's sign and axis say little.", "The remaining notes are on the crystal's structure and ground state.", "The crystal's relaxation moved far from the starting structure.", "Its volume ends 8% smaller than in the measured structure from which it began. The calculation leaves out thermal and zero-point expansion."]}, "run_times": {"this_property": ["r²SCAN+rVV10 single point with electric field gradients (58 atoms, 84 k-points): 21 s on 16 vCPUs (AMD EPYC).", "r²SCAN+rVV10 single point (58 atoms, 84 k-points): 31 s on 16 vCPUs (AMD EPYC).", "Together these used 14 vCPU-minutes."]}}